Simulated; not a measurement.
{"formula": "Nb6RuPd", "space_group": "I4/mmm", "property": "plasma frequency and Fermi velocity", "method": {"name": "r²SCAN", "program": "The DFT code and BoltzTraP2 26.3.1", "known_error": "In our tests on 28 metals, its plasma frequencies missed the measured ones by 13% in the median and were mostly too high, most of all in the magnets Fe and FeSn, at 1.7 and 2.6 times the measured."}, "notes": ["BoltzTraP2 interpolated the bands from 851 irreducible k-points. The sums over the Fermi surface are at 300 K, without spin–orbit coupling. The plasma frequency is Drude's, unscreened. All electrons are taken to have one mean free path λ, which isn't calculated. Correlations that make electrons heavier are left out."], "values": {"plasma_frequency_eV": 4.07, "rms_fermi_velocity_1e5_m_per_s": 3.55, "resistivity_times_mean_free_path_1e-16_ohm_m2": 12.1, "lowest_plasma_frequency_eV": 3.22, "highest_plasma_frequency_eV": 4.44, "resistivity_times_mean_free_path_along_best_axis_1e-16_ohm_m2": 10.5, "resistivity_times_mean_free_path_along_worst_axis_1e-16_ohm_m2": 17.3}, "structure": {"cell": {"a": 4.608, "c": 12.863}, "sites": [["Nb", "4e", 0, 0, 0.2495], ["Nb", "8g", 0, 0.5, 0.1245], ["Ru", "2a", 0, 0, 0], ["Pd", "2b", 0, 0, 0.5]], "relaxed_in": "r²SCAN", "starting_structure": "a calculated one from the Alexandria database"}, "ground_state": {"method": "r²SCAN", "program": "dft", "energy_above_hull_meV_per_atom": 76, "magnetic_order": "none"}, "notes_on_the_results": {"notes": ["The plasma frequency is 4.44 eV in the ab plane and 3.22 along c, with a root mean square of 4.07. On their own k-mesh, these sums have 0.86 states per eV and atom at the Fermi level.", "The resistivity times λ is 10.5 × 10⁻¹⁶ Ω m² in the ab plane and 17.3 along c, with a harmonic mean of 12.1."]}, "run_times": {"this_property": ["r²SCAN single point with band energies, 2 runs (8 atoms, 400 k-points): 17 s (bands at 65 k-points) and 23 s (bands at 153 k-points) on 4 vCPUs (Intel Xeon).", "r²SCAN single point with band energies, 5 runs (8 atoms, 400 k-points): from 7 s to 19 s (both of those: bands at 320 k-points) on 16 vCPUs, summing to 64 s.", "BoltzTraP2, band interpolation and Boltzmann transport, 4 runs (8 atoms, 8 bands): from 4 s (65 irreducible k-points) to 8 s (851 irreducible k-points) on 4 vCPUs (AMD EPYC), summing to 20 s.", "Together these used 21 vCPU-minutes."]}}